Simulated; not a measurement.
{"formula": "Cu2HgI4", "space_group": "P-42m", "property": "infrared spectrum", "method": {"name": "r²SCAN+rVV10, from the harmonic vibrations at Γ and the Born charges, with the response to a field in r²SCAN", "program": "dft", "known_error": "In our tests of r²SCAN on 200 measured infrared and Raman lines of 41 crystals, half of the frequencies were within 1.6% and nine in ten within 7%, soft ones worst, but no intensity was compared with a measurement."}, "notes": ["By symmetry, the optical modes are 2A1 + B1, seen in Raman spectra alone; 3B2 + 5E, seen in both Raman and infrared spectra; and 2A2, seen in neither.", "Only a few kinds of bond are examined in naming a mode's motion, so it may also stretch others.", "The lines are at their harmonic, transverse frequencies. Stability away from Γ wasn't calculated. Intensities are areas, averaged over directions and for a mole of the formula as it's written. A relative one has the largest as 100, and is null where symmetry forbids the line. Brackets give the direction of the field that is absorbed. Only the main shares of the kinetic energy are given.", "The values leave out spin–orbit coupling.", "The remaining notes are on the crystal's structure and ground state.", "r²SCAN binds monovalent Cu in halides too weakly against divalent Cu and the metal, by 0.3 to 0.5 eV for each Cu atom in our tests against measurement. So it makes the real CuCl, CuBr and CuI unstable, and halides with less Cu too stable.", "r²SCAN+rVV10 puts Cu's and Ag's filled d levels too high, so such a compound's gap is typically 1 to 2 eV too narrow, and can close.", "With spin–orbit coupling a gap in r²SCAN+rVV10 is usually too narrow, so it needn't be nearer the real one than the gap without."], "structure": {"cell": {"a": 6.037, "c": 6.227}, "sites": [["Cu", "2e", 0.5, 0, 0], ["Hg", "1b", 0.5, 0.5, 0.5], ["I", "4n", 0.2308, 0.2308, 0.2371]], "relaxed_in": "r²SCAN+rVV10", "starting_structure": "a calculated one from the Materials Project"}, "values": {"infrared_active_lines": 8, "strongest_line_cm-1": 118, "its_intensity_km_per_mol": 173, "total_intensity_km_per_mol": 380, "highest_polar_longitudinal_frequency_cm-1": 144, "lines": [{"frequency_cm-1": 32, "symmetry": "E (⊥ c)", "relative_intensity": 4, "raman_active": true, "kinetic_energy": "Hg 42%, I 41%, Cu 18%"}, {"frequency_cm-1": 40, "symmetry": "B2 (∥ c)", "relative_intensity": 6, "raman_active": true, "kinetic_energy": "I 53%, Hg 45%"}, {"frequency_cm-1": 47, "symmetry": "A2", "relative_intensity": null, "raman_active": false, "kinetic_energy": "Cu 50%, I 50%"}, {"frequency_cm-1": 50, "symmetry": "E (⊥ c)", "relative_intensity": 4, "raman_active": true, "kinetic_energy": "I 67%, Cu 32%"}, {"frequency_cm-1": 92, "symmetry": "A1", "relative_intensity": null, "raman_active": true, "kinetic_energy": "I 100%"}, {"frequency_cm-1": 118, "symmetry": "E (⊥ c)", "relative_intensity": 100, "raman_active": true, "kinetic_energy": "I 48%, Hg 30%, Cu 22%"}, {"frequency_cm-1": 121, "symmetry": "B2 (∥ c)", "relative_intensity": 48, "raman_active": true, "kinetic_energy": "I 69%, Hg 31%"}, {"frequency_cm-1": 125, "symmetry": "B1", "relative_intensity": null, "raman_active": true, "kinetic_energy": "I 100%"}, {"frequency_cm-1": 125, "symmetry": "E (⊥ c)", "relative_intensity": 30, "raman_active": true, "kinetic_energy": "Cu 61%, I 39%", "motion": "stretches Cu–I"}, {"frequency_cm-1": 130, "symmetry": "B2 (∥ c)", "relative_intensity": 24, "raman_active": true, "kinetic_energy": "Cu 82%, I 17%", "motion": "stretches Cu–I"}, {"frequency_cm-1": 134, "symmetry": "A1", "relative_intensity": null, "raman_active": true, "kinetic_energy": "I 100%"}, {"frequency_cm-1": 141, "symmetry": "A2", "relative_intensity": null, "raman_active": false, "kinetic_energy": "I 50%, Cu 50%", "motion": "stretches Cu–I"}, {"frequency_cm-1": 143, "symmetry": "E (⊥ c)", "relative_intensity": 4, "raman_active": true, "kinetic_energy": "Cu 52%, I 45%", "motion": "stretches Cu–I"}]}, "ground_state": {"method": "r²SCAN+rVV10", "program": "dft", "energy_above_hull_meV_per_atom": 10, "magnetic_order": "none"}, "notes_on_the_results": {"notes": ["The Born charges, as means over directions and each element's atoms, are 1.05 for Cu, 2.72 for Hg and −1.20 for I. A line's dipole needn't follow from the mean Born charges, since their principal values run from −2.03 to −0.53 for I."]}, "run_times": {"this_property": ["r²SCAN+rVV10 finite-difference Γ-point phonons with their ground state (7 atoms, 180 k-points): 97 s on 16 vCPUs (Intel Xeon).", "r²SCAN DFPT permittivity and Born charges with their ground state (7 atoms, 180 k-points, 8×8×8 k-mesh for the density and further k-points of its own for the field's response): 67 s on 16 vCPUs (Intel Xeon).", "Together these used 44 vCPU-minutes."]}}